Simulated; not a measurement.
{"formula": "WCrRh6", "space_group": "P-6m2", "property": "magnetic ground state among collinear orders", "method": {"name": "r²SCAN", "program": "dft", "known_error": "On metals of V to Ni other than oxides and halides in our tests, it told rightly whether a magnet has a net moment or is an antiferromagnet in 82 of 96, made strong magnets' net moments 14% too large on average, and gave moments to 13 of 22 that have no magnetic order. Its competing phases and elements may have used any of our builds. Put on one zero, their energies agreed within 0.13 meV per atom in nine of ten, but about one magnetic run in fifty ended in another state."}, "notes": ["The moments are spins alone, and a site's is that within a sphere whose radius is about 0.4 of its atom's shortest bond.", "The values with spin–orbit coupling rest on a further run, with no atom moved and the spins started along c. All the others leave it out.", "r²SCAN puts the magnetic metals Cr, Fe and Co too low in energy beside many of their compounds, so one that has been made can seem unstable, most of all where that element is among its competing phases.", "Plain r²SCAN's moments in the antiferromagnetic metals that we tested were about right where the measured ones are large, but 1 to 2 μB too high where those are about 2 μB or less. Plain r²SCAN also gives moments, small or large, to many metals that have no magnetic order."], "caution": "Some of these results are doubtful; see the notes after them.", "structure": {"cell": {"a": 5.438, "c": 4.315}, "sites": [["W", "1a", 0, 0, 0], ["Cr", "1d", "1/3", "2/3", 0.5], ["Rh", "3j", 0.4982, 0.5018, 0], ["Rh", "3k", 0.8327, 0.1673, 0.5]], "relaxed_in": "r²SCAN", "starting_structure": "a calculated one from the Open Quantum Materials Database"}, "values": {"magnetic_order": "antiferromagnetic", "kind_of_order_is_decided_in_this_method": true, "net_moment_μB_per_formula_unit": 0.0, "site_moments_μB": {"Cr": [2.67, -2.67]}, "with_spin_orbit": {"sizes_of_spin_moments_μB": {"Cr": 2.67}}, "without_it_on_the_same_k_points": {"sizes_of_spin_moments_μB": {"Cr": 2.67}}, "list_of_orders": [{"order": "the ground state's order (spins opposed in all of the Cr–Cr pairs at 4.32 Å and none at 5.43 Å)", "energy_meV_per_magnetic_atom": -89}, {"order": "spins opposed in all of the Cr–Cr pairs at 4.32 Å and 2/3 at 5.43 Å", "energy_meV_per_magnetic_atom": -17.9}, {"order": "parallel spins", "energy_meV_per_magnetic_atom": 0}, {"order": "spins opposed in none of the Cr–Cr pairs at 4.32 Å and 2/3 at 5.43 Å", "energy_meV_per_magnetic_atom": 39}]}, "ground_state": {"method": "r²SCAN", "program": "dft", "energy_above_hull_meV_per_atom": 9}, "notes_on_the_results": {"notes": ["By their coarse meshes of k-points, the list's energies can be several meV off.", "Spins are opposed in all of the Cr–Cr pairs at 4.32 Å and in none at 5.44 Å. The spins form alternating (001) layers, 4.3 Å apart.", "This is the lowest state found from five collinear starts. The list's distances and energies, per Cr, are from rougher runs with fewer k-points, on the structure relaxed from parallel spins. With the two compared states relaxed and with the full k-points, this state lies 91 meV per Cr below parallel spins. The list leaves out the state without moments, which lies at +403."]}}